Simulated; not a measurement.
{"formula": "Ag2SiS3", "space_group": "Cmc2_1", "property": "large polarons", "method": {"name": "r²SCAN, by Fröhlich's model and Feynman's solution of it, from the band masses, the Born charges and the vibrations at Γ", "program": "dft", "known_error": "In our tests on six simple semiconductors and halides, the electrons' coupling lay within 20% of the value that follows from measurements in five (listed by Devreese, arXiv:cond-mat/0004497) and was half of it in CuCl (whose measured phonon we took from memory), and holes, edges of d or f bands and compounds of Pb, Bi or Po weren't tested."}, "notes": ["Masses are in electron masses, at the polar phonons' energy from each band edge, and α is the Fröhlich coupling. The model leaves out short-range forces, which can trap a carrier whatever its α.", "Here k is in the reciprocal vectors of the cell that is given.", "The remaining notes are on the crystal's structure and ground state.", "r²SCAN puts Cu's and Ag's filled d levels too high, so such a compound's gap is typically 0.6 to 1.1 eV too narrow, and can close."], "caution": "The crystal's structure or ground state is in some doubt; see the notes after the results.", "values": {"electron_frohlich_coupling": 0.635, "electron_polaron_binding_meV": 19, "electron_polaron_mass_m_e": 0.28, "hole_frohlich_coupling": 1.54, "hole_polaron_binding_meV": 48, "hole_polaron_mass_m_e": 1.6, "mean_longitudinal_polar_phonon_meV": 29}, "structure": {"cell": {"a": 11.546, "b": 7.055, "c": 6.28}, "sites": [["Ag", "8b", 0.1482, 0.1353, 0], ["Si", "4a", 0, 0.3463, 0.472], ["S", "4a", 0, 0.3707, 0.8288], ["S", "8b", 0.1537, 0.2077, 0.3953]], "relaxed_in": "r²SCAN", "starting_structure": "a calculated one from the Open Quantum Materials Database"}, "ground_state": {"method": "r²SCAN", "program": "dft", "energy_above_hull_meV_per_atom": 12, "magnetic_order": "none"}, "notes_on_the_results": {"notes": ["ε∞ is 6.17 and ε₀ is 9.29, and 1/ε∞ − 1/ε₀, as a mean over directions, is 0.0542. The longitudinal polar modes that screen most lie between 12 and 72 meV. One mean stands for them only roughly.", "Electrons, at Γ: the conductivity mass is 0.25, and α uses ⟨√m⟩² = 0.25. Summed over the polar modes, α is 0.64, and with a mean phonon of 29 meV the length √(ħ/2mω) is 22.8 Å. The polaron is bound by 18.7 meV, and its mass is 0.28.", "Holes, at the zone-boundary point k = (1, 0, 0): the conductivity mass is 1.0, and α uses ⟨√m⟩² = 1.6. Summed over the polar modes, α is 1.54, and with a mean phonon of 30 meV the length √(ħ/2mω) is 8.8 Å. The polaron is bound by 47.7 meV, and its mass is 1.6. With the band's anisotropy, the coupling adds to the polaron's mass, to first order, as α = 2.31 would in a round band. By direction and band, the masses run from about 0.45 to 7.4 or more, so one mass stands for them only roughly.", "Each band within 0.12 eV of an edge is calculated out to 0.4 Å⁻¹ from it, and interpolated smoothly between the calculated directions. The conductivity mass is from the carriers' mean squared speed in those bands, by Boltzmann's weights. Their kT is set to two fifths of the phonons' energy, so that a parabolic band's current would be carried at that energy.", "For the coupling and the range of masses, a band is taken as a parabola in each direction, which understates α and the polaron's mass where it flattens further out. Where it doesn't reach the phonons' energy, the parabola is fitted where it comes nearest to that, and is rough. In the coupling, a split-off band counts by its Boltzmann factor at 300 K, or is left out if it's over 0.04 eV away and flat in some direction. A polaron's mass is the conductivity mass times the factor that Feynman's whole solution gives for the ellipsoid that best fits its band.", "The remaining notes are on the crystal's structure and ground state.", "Another structure of this formula, one from the Materials Project in space group P2_1/c, lies 9 meV per atom below the crystal."]}, "run_times": {"this_property": ["r²SCAN DFPT Γ-point phonons, permittivity and Born charges with their ground state (12 atoms, 72 k-points, further k-points of its own for the field's response): 58 s on 16 vCPUs (AMD EPYC).", "r²SCAN single point with band energies, 2 runs (12 atoms, 36 k-points, bands at 56 k-points): 21 to 23 s each on 4 vCPUs (AMD EPYC).", "Together these used 18 vCPU-minutes."]}}